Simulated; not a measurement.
{"formula": "CuHg(SeO3)2", "space_group": "P2_1/c", "property": "relaxed structure and ground state", "method": {"name": "rev-vdW-DF2", "program": "VASP 6.6.1", "in_general": "The crystal is relaxed with density functional theory in VASP, a plane-wave PAW code, using rev-vdW-DF2, a nonlocal van der Waals functional, with spin. DFT starts from a learned potential's guess (PET-MAD or PET-OMat) where that lies near the starting structure, and from the starting structure too where the guess goes far. A few collinear magnetic orders are tried wherever a moment survives, and the relaxation keeps the starting symmetry unless such an order lowers it. All this is at 0 K, for perfectly ordered crystals, without zero-point energy, spin–orbit coupling or a Hubbard U. VASP gives the energies, forces and stresses, and our own optimiser moves the atoms and the cell, with the stress corrected for the finite cutoff."}, "values": {"volume_Å3_per_atom": 14.83, "density_g_per_cm3": 5.8, "formation_energy_eV_per_atom": -0.716, "band_gap_eV": 0.83, "least_direct_gap_eV": 0.83, "magnetic_order": "antiferromagnetic", "net_spin_moment_μB_per_formula_unit": 0.0, "largest_atomic_spin_moment_μB": 0.58}, "structure": {"cell": {"a": 7.646, "b": 10.49, "c": 7.417, "beta": 94.33}, "sites": [["Cu", "4e", 0.1848, 0.0848, 0.4839], ["Hg", "4e", 0.239, 0.0584, 0.0152], ["Se", "4e", 0.0691, 0.7221, 0.7417], ["Se", "4e", 0.4484, 0.6093, 0.1849], ["O", "4e", 0.0398, 0.6199, 0.92], ["O", "4e", 0.0509, 0.6168, 0.5585], ["O", "4e", 0.1391, 0.21, 0.2877], ["O", "4e", 0.2866, 0.0073, 0.7087], ["O", "4e", 0.3685, 0.0128, 0.3439], ["O", "4e", 0.4943, 0.645, 0.4106]], "relaxed_in": "rev-vdW-DF2", "starting_structure": "a measured one from the Crystallography Open Database", "before_relaxation": {"space_group": "P2_1/c", "cell": {"a": 7.583, "b": 10.367, "c": 7.413, "beta": 95.01}, "sites": [["Cu", "4e", 0.1831, 0.082, 0.4806], ["Hg", "4e", 0.2398, 0.055, 0.0091], ["Se", "4e", 0.0682, 0.7185, 0.7444], ["Se", "4e", 0.4515, 0.6086, 0.1905], ["O", "4e", 0.0391, 0.6163, 0.9184], ["O", "4e", 0.0493, 0.6152, 0.5646], ["O", "4e", 0.1355, 0.2121, 0.2869], ["O", "4e", 0.293, 0.0078, 0.7077], ["O", "4e", 0.3685, 0.0153, 0.3411], ["O", "4e", 0.4971, 0.6423, 0.4134]]}}, "measured": ["Measured at an unlisted temperature: a = 7.583 Å, b = 10.367 Å, c = 7.413 Å and β = 95.01° (Cao et al., Dalton Transactions, 2015; COD 7035128). The relaxed volume is 2.2% larger. In the measured cell, the relaxed fractional coordinates put every atom within 0.06 Å of its measured place."], "notes_on_the_results": {"notes": ["Relaxed CuHg(SeO₃)₂: space group P2_1/c, 40 atoms in the primitive cell, 14.83 Å³ per atom, 5.80 g/cm³", "Neighbours: Cu has 5 O (4 at 1.94 to 1.97 and 1 at 2.45 Å). Hg has 6 O at 2.26 to 2.73 Å [2 more O at 3.02 to 3.03 Å]. Se1 and Se2 have 3 O at 1.73 to 1.76 Å [SeO₃ trigonal pyramid]. O1 has 1 Se at 1.73 Å and 2 Cu at 1.94 and 2.45 Å. O2 has 1 Se at 1.75 Å and 2 Hg at 2.32 and 2.37 Å. O3 and O5 have 1 Se at 1.74 to 1.75 Å, 1 Cu at 1.96 to 1.97 Å (Se–O–Cu 117 to 118°) and 1 Hg at 2.61 to 2.73 Å. O4 has 1 Se at 1.76 Å, 1 Cu at 1.96 Å (Se–O–Cu 116°) and 1 Hg at 2.39 Å. O6 has 1 Se at 1.73 Å and 1 Hg at 2.26 Å (Se–O–Hg 105°). The shortest Cu–Cu distance is 3.36 Å, Cu–Hg 3.54 Å and Hg–Hg 3.85 Å.", "Formation energy: −0.716 eV per atom, from fcc Cu (space group Fm-3m), β-Hg (space group I4/mmm; rev-vdW-DF2 puts this form 18 meV per atom lower than α-Hg), trigonal Se (space group P3_121) and O₂ molecules.", "Magnetism: antiferromagnetic, with no net moment. Spins are opposed in all of the Cu–Cu pairs at 3.36 Å. The spins form alternating (100) layers, 2.8 to 4.8 Å apart. The moments within atomic spheres, whose radii are about 0.4 of each atom's shortest bond and so grow with it, are Cu ±0.58, O1 ±0.08, O3 ±0.08, O4 ±0.06, O5 ±0.08 μB.", "This is the lowest state found from 13 collinear starts. On the structure relaxed from parallel spins, rougher runs with fewer k-points give the states these energies in meV per Cu, by the share of Cu–Cu pairs that are opposed: none at 3.36 Å, half at 5.08 Å and all at 5.13 Å, −5.5; all at 3.36 Å, half at 5.08 Å and all at 5.13 Å, −4.4; none at 3.36 Å, none at 5.08 Å and all at 5.13 Å, −3.8; none at 3.36 Å, half at 5.08 Å and none at 5.13 Å, −2.6; this order (all at 3.36 Å, none at 5.08 Å and all at 5.13 Å), −1.7; parallel, 0. With the full k-points, and relaxed only where that promised a gain, this state lies 1.7 meV per Cu below parallel spins. Relaxing this order promised next to no gain, so its structure is the one to which the parallel start relaxed. The order that is lowest in the list ends 0.4 meV per Cu above this one. The list leaves out further states, from −1.7 up.", "Band gap (rev-vdW-DF2): 0.83 eV, direct, at the zone-boundary point k = (0.5, 0.5, 0). Here k is in the reciprocal axes of the conventional cell."]}, "run_times": {"this_calculation": ["The learned potential PET-MAD, first guess at the structure, which DFT may not use (40 atoms): 31 s on 4 vCPUs (AMD EPYC).", "VASP, rev-vdW-DF2 single point, 23 runs: from 2.6 min (40 atoms, 16 k-points, light settings) to 44 min (80 atoms, 12 k-points, spin-polarised, light settings) on 32 vCPUs, summing to 6.3 h.", "The learned potential PET-OMat, finite-difference Hessian to precondition DFT's relaxation (40 atoms): 14 s on 4 vCPUs (AMD EPYC).", "VASP, rev-vdW-DF2 relaxation (40 atoms, 3×3×3 k-mesh, spin-polarised, 6 steps): 36 min on 32 vCPUs (Intel Xeon).", "VASP, rev-vdW-DF2 single point with band energies (40 atoms, 32 k-points, bands at 141 k-points, spin-polarised): 44 min on 32 vCPUs (AMD EPYC).", "Together these used 246 vCPU-hours."]}}